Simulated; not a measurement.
{"step": "Al(C2H5)3* → Al(C2H5)2* + C2H5*", "covered_by": "Me-amd*, 5 in the cell, or 2.5 a nm²", "abbreviations": {"Me-amd": "N,N'-dimethylacetamidinate, C4H9N2"}, "face": "Al₃Sc(111)", "about": "Part of a network of reactions for the thermal atomic layer deposition of Al3Sc on itself. The slab was cut from the crystal at rev-vdW-DF2's lattice (a = 4.094 Å), and is 7.3 Å thick, with its lowest 50% of atoms held and Al and Sc outermost. In rev-vdW-DF2 it had the lowest surface energy of 9 endings of 5 low-index faces that aren't polar, each in its smallest cell, at chemical potentials midway between those of the film's equilibria with its two neighbouring solids. In rev-vdW-DF2's tests of this slab with Cl, CO and an adatom, a finer k-mesh than the energies' moved an energy of adsorption by up to 0.03 eV (2.3%), a wider cell (where the site was the same) by 0.04 eV (2.8%), and more held layers by 0.11 eV (7.6%), where the percentages are of those energies' mean size.", "method": "Plane-wave PAW DFT in our DFT code. rev-vdW-DF2 made the structures and vibrations, from starts that learned potentials proposed, and r²SCAN+rVV10, optB88-vdW and RPBE are single points on those structures. optB88-vdW is close kin to rev-vdW-DF2, so their agreement shows little. RPBE has no dispersion, so it binds large fragments too weakly, to the slab and to each other. A star marks what is adsorbed. Energies are electronic, with no zero-point energy unless they say so. PET-MAD ran with D3 dispersion. The slab is Al84Sc28, with its lowest 56 atoms held, in a cell of 2.03 nm² by 27.5 Å, with a dipole correction. Its k-mesh is 2×2 shifted for structures and 2×2 shifted for energies, which are extrapolated from a Gaussian smearing of 0.2 eV. Each energy had a search for lower electronic states. rev-vdW-DF2's also tested for a magnet, and the other methods have spin only where it found one. In a bond or a structure the slab's atoms are marked (s) and the layer's (l), and z is from the slab's highest atom under the layer alone. Atoms count as bonded within 1.22 times the sum of their covalent radii plus 0.1 Å, and hollows of different stacking aren't told apart. Wavenumbers are with the slab held still, so by the reduced mass the stretch of a bond to one of its atoms is too low, by up to about half where that atom is much the lighter. The layer is held still too, so the stretch of a heavy atom's bond to one of its light atoms can be several times too low. The layer's copies are spectators, and whatever the equation names is added to them. Every structure has that same count, which stay whole on the slab but are arranged anew, and its energy is taken against the layer alone, as its own search arranged it, which needn't be the lowest way. What is added can squeeze the spectators into the rest of a small cell, which can cost more than on a wide face at this coverage. Only a metal atom that is added, bare or in a complex, may bond to spectators, and not if one of its ligands is their like. Any other bond to one counts as another species, and so as another step. Whether such a layer would form, or last at a process's temperature, isn't tested here. Each reactant and product is at its lowest found, in a cell of its own with the whole layer. But Al(C2H5)3* was sought by landing the free molecule, so a lower form may lie behind a barrier. A path may pass through such a form, and the values still count from the given one.", "the_layer_alone_in_rev-vdW-DF2": {"copies_by_their_bonds": {"N to 1 Al; N to 1 Sc": 2, "C to 1 Al and 1 Sc; N to 1 Al and 1 Sc (×2)": 2, "C to 1 Sc; N to 1 Al and 1 Sc (×2)": 1}}, "search": "The learned potential PET-MAD began 18 scans and 40 guesses with the bonds half made, tried tops in 64 further arrangements of the spectators, and refined the lowest. DFT tried 3 of its lowest paths, and a lower one may exist. Moves between sites, of the spectators too, are taken to be faster than the step.", "known_errors": ["Against 15 barriers of small molecules on Ru, Rh, Ir and NiAl, derived from measurements (three are those of functionals that match molecular beams, one of them RPBE), the mean absolute error was 0.41 eV (46% of the mean size) in rev-vdW-DF2, 0.50 (55%) in r²SCAN+rVV10, 0.35 (39%) in optB88-vdW and 0.16 (18%) in RPBE. On average rev-vdW-DF2 put the 7 from the gas 0.56 eV (77%) too low, the 5 splittings on the surface 0.29 eV (31%) too low and the 3 recombinations 0.28 eV (22%) too high. In rev-vdW-DF2, 29 differences between them of over 0.2 eV (0.87 on average) were 58% off, and 86% had the right sign. So rev-vdW-DF2 missed our pass mark (0.2 eV and 25%, with differences under 50% off and 85% right in sign). RPBE met it. Trends between faces are barely tested. No measured case had a halogen, a precursor or a large ligand, or was on Mo or a silicide.", "In all 26 whole reactions that were checked against tabulated enthalpies (of metal halides, carbonyls and RuO₄), all four methods put the way from the gaseous precursor to the film too far uphill, by a mean 1.6 to 1.9 eV a molecule (47% to 57% of the mean size). Their spread doesn't show this error, and how it's shared among the steps is unknown.", "That check is of clean faces. Among spectators only two values were checked, water's binding among O on Ru and CO's barrier to burning among O on Rh (with 0.44 of a layer, against the measured 0.5), and the mean absolute error was 0.18 eV (20% of the mean size) in rev-vdW-DF2, 0.33 (37%) in r²SCAN+rVV10, 0.18 (21%) in optB88-vdW and 0.27 (30%) in RPBE. These are too few for a pass.", "A lower arrangement may exist. A fragment that is no step's reactant has seldom had such a start.", "Of 161 random states and tops on covered faces, a search twice as long from another seed found one lower by over 0.1 eV for 29 (18%), by 1.12 eV at most, and only a higher one for 25. It found one for 1 of the 2 that had none.", "In 14 random cases with no spin in the narrower cells, VASP's r²SCAN+rVV10 gave the saddles' heights over their two ends within 0.008 eV of this program's on average (1.0% of their mean size), and 0.04 eV at worst."], "outcome": "The top is a saddle that was converged on DFT's forces, with a negative curvature along its mode. DFT relaxations from its two sides gave the structures before and after it. Those could stop at 0.05 eV/Å, so either may be a shelf and no true minimum.", "top_above_the_reactants_eV": {"covered": {"rev-vdW-DF2": 0.78, "r²SCAN+rVV10": 0.8, "optB88-vdW": 0.92, "RPBE": 0.66, "range": "0.26 eV, 33% of their mean size (0.14 eV without RPBE)"}, "clean": {"rev-vdW-DF2": 0.18, "r²SCAN+rVV10": 0.13, "optB88-vdW": 0.21, "RPBE": 0.24}}, "top_above_the_free_molecule_eV": {"covered": {"rev-vdW-DF2": 0.0, "r²SCAN+rVV10": 0.0, "optB88-vdW": -0.18, "RPBE": 1.66, "range": "1.84 eV, 400% of their mean size (0.18 eV without RPBE)", "signs": "differ, but only by RPBE's"}, "clean": {"rev-vdW-DF2": -1.25, "r²SCAN+rVV10": -1.34, "optB88-vdW": -1.27, "RPBE": 0.19}}, "rise_of_the_top_from_the_clean_face_eV": {"rev-vdW-DF2": 1.24, "r²SCAN+rVV10": 1.34, "optB88-vdW": 1.09, "RPBE": 1.48, "range": "0.39 eV, 30% of their mean size (0.25 eV without RPBE)", "signs": "agree"}, "entrance": "PET-MAD pressed the molecule through the layer onto the slab and lifted it off in several ways, and DFT relaxed only the highest point of the lowest one or two, with the height of its centre held and springs that keep its bonds from stretching far, which can raise it. A point whose layer then moved by over 0.8 Å is passed over, so the easiest way in may be lower. It lay 6.3 Å from the slab, and at 0.24 eV against the free molecule in rev-vdW-DF2. It was still 1.1 Å above the layer there, so that energy probably comes from bending the molecule or rearranging the layer, which weren't told apart. It may be a real cost of getting ready to bind, or may be the search's.", "rates": {"about": "By transition-state theory, at kT/h over the highest in free energy of the top and the two sides, with no tunnelling, diffusion or count of equivalent paths. Where two fragments meet, a constant is per site, and is to be multiplied by both coverages. The adsorbate's atoms vibrate harmonically on a rigid slab, with imaginary modes and those under 50 cm⁻¹ raised to that, which understates the entropy of what is loosely bound. They leave out the layer's own vibrations and the entropy of its arrangements. The products apart have no energy here, so no rise to them is counted.", "°C": [200, 300, 400], "forward": {"rev-vdW-DF2_zero_point_change_to_the_top_eV": -0.04, "rev-vdW-DF2_prefactor_over_the_top_at_300_°C_per_s": "8.1e+12", "log10_rate_constant_per_s": {"rev-vdW-DF2": [5.0, 6.4, 7.4], "r²SCAN+rVV10": [4.7, 6.2, 7.2], "optB88-vdW": [3.5, 5.1, 6.3], "RPBE": [6.3, 7.5, 8.3], "range": [2.8, 2.4, 2.0], "range_without_RPBE": [1.5, 1.3, 1.1]}}, "from_the_gas": {"about": "Of an ideal gas that is trapped at every collision, and then either leaves or takes this step, on 15 sites a nm². It assumes a free way to where the path begins, which may be a ready hole in the layer, so the real chance may be orders of magnitude lower.", "collisions_per_site_and_s_at_10_Pa": [7600.0, 6900.0, 6300.0], "log10_chance_per_collision_if_the_way_in_is_free": {"rev-vdW-DF2": [-7.1, -7.0, -6.9], "r²SCAN+rVV10": [-7.1, -7.0, -6.9], "optB88-vdW": [-5.2, -5.4, -5.6], "RPBE": [-24.9, -21.7, -19.4], "range": [19.7, 16.3, 13.8], "range_without_RPBE": [1.9, 1.6, 1.3]}}}, "in_rev-vdW-DF2": {"apart": {"Al(C2H5)3*": "Al to 1 Al and 1 Sc; C to 1 Sc; H to 1 Sc (×2)"}, "along_the_path": {"before": {"eV_against_the_top_on_the_structures_mesh": -0.58, "parting_Al1–C2_Å": 2.02, "bonded": "Al to 1 Al and 1 Sc"}, "top": {"eV_against_the_top_on_the_structures_mesh": 0.0, "parting_Al1–C2_Å": 2.52, "bonded": "Al to 2 Al and 1 Sc; C to 1 Al"}, "after": {"eV_against_the_top_on_the_structures_mesh": -0.41, "parting_Al1–C2_Å": 4.14, "bonded": "Al to 2 Al and 1 Sc; C to 1 Al and 1 Sc; H to 1 Sc"}}, "at_the_top": {"bonds_to_the_slab_Å": {"Al1–Al(s)": [2.67, 2.77], "Al1–Sc(s)": [2.91], "C2–Al(s)": [2.22]}, "own_bonds_Å": {"Al1–C2": 2.52, "C2–C5": 1.53, "Al1–C9": 2.03, "C9–C12": 1.54, "Al1–C16": 2.0, "C16–C19": 1.53}, "bader_charge_e": -1.0, "bader_charges_e": {"Al1": 1.34, "C2": -0.67, "C5": 0.03, "C9": -0.66, "C12": 0.03, "C16": -0.61, "C19": 0.03}, "work_function_eV": {"the_layer_alone": 2.73, "with_it": 2.55}, "wavenumbers_cm-1": "149i 75 80 83 92 103 110 126 130 156 167 187 200 218 237 243 275 313 332 500 528 538 566 596 848 898 904 923 929 949 970 977 1011 1145 1160 1177 1178 1217 1239 1336 1347 1349 1356 1371 1388 1433 1434 1438 1441 1443 1448 2741 2750 2875 2885 2888 2893 2898 2911 2935 2942 2962 2963 2970 3001 3014", "to_the_nearest_spectators_Å": ["H7–H(l) 2.03", "H3–H(l) 2.30", "H15–H(l) 2.34"], "structure_Å": "Al1 0.00 0.00 1.97; C2 -2.04 -1.48 2.01; H3 -3.07 -1.66 1.63; H4 -2.21 -0.50 2.49; C5 -1.76 -2.53 3.09; H6 -0.81 -2.36 3.62; H7 -1.71 -3.54 2.65; H8 -2.56 -2.56 3.86; C9 1.55 -1.20 2.51; H10 1.13 -2.21 2.62; H11 2.35 -1.36 1.74; C12 2.23 -0.77 3.82; H13 1.51 -0.72 4.65; H14 3.03 -1.48 4.12; H15 2.70 0.22 3.73; C16 -0.49 1.12 3.56; H17 0.44 1.67 3.79; H18 -0.64 0.44 4.42; C19 -1.66 2.10 3.45; H20 -1.80 2.71 4.37; H21 -1.52 2.79 2.61; H22 -2.62 1.58 3.27; Sc(s) 1.59 -0.61 -0.39; Al(s) -0.59 1.30 -0.29; Al(s) -1.11 -1.60 0.00; H(l) -0.45 -5.01 2.03; H(l) -4.67 -0.81 3.05; H(l) 3.82 2.27 3.66"}}, "notes": ["Some of the clean face's values are from a cell of another width.", "In RPBE the reactant lies above the free molecule at this structure, so barriers and rates from that state mean little there."], "run_times": ["a search for a fragment's layers with the learned potential PET-MAD (247 atoms): 7,625 s on 16 vCPUs (AMD EPYC).", "anneals by molecular dynamics, and relaxations with a learned potential, and not DFT (187 atoms): 129 s on one shared H100.", "relaxations with a learned potential, and not DFT (187 atoms): 2 s on one shared H100.", "rev-vdW-DF2 relaxation of a slab in our DFT code, 5 runs (187 atoms): 319 to 645 s each on 16 vCPUs (AMD EPYC).", "rev-vdW-DF2 single point on a slab in our DFT code, with a search for lower electronic states, 3 runs (187 to 209 atoms): 88 to 449 s each on 16 vCPUs (AMD EPYC, Intel Xeon).", "a search for a fragment's poses with the learned potential PET-MAD (134 atoms): 2,433 s on 16 vCPUs (Intel Xeon).", "a search for a step's saddles with the learned potential PET-MAD, 2 runs (134 to 209 atoms): 2,479 to 3,058 s each on 16 vCPUs (AMD EPYC, Intel Xeon).", "a search for a fragment's poses among spectators with the learned potential PET-MAD (209 atoms): 2,964 s on 16 vCPUs (AMD EPYC).", "rev-vdW-DF2 search for a saddle and its ends in our DFT code, with the learned potential PET-MAD choosing the steps (209 atoms): 6,027 s on 16 vCPUs (Intel Xeon).", "r²SCAN+rVV10 single point on a slab in our DFT code, with a search for lower electronic states, 2 runs (187 to 209 atoms): 195 to 436 s each on 16 vCPUs (AMD EPYC, Intel Xeon).", "optB88-vdW single point on a slab in our DFT code, with a search for lower electronic states, 2 runs (187 to 209 atoms): 76 to 83 s each on 16 vCPUs (AMD EPYC, Intel Xeon).", "RPBE single point on a slab in our DFT code, with a search for lower electronic states, 2 runs (187 to 209 atoms): 51 to 127 s each on 16 vCPUs (AMD EPYC, Intel Xeon).", "rev-vdW-DF2 force constants of an adsorbate by finite differences in our DFT code, 4 runs (209 atoms): 911 to 3,148 s each on 16 vCPUs (AMD EPYC, Intel Xeon)."]}